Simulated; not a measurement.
{"formula": "NiF2", "space_group": "P4_2/mnm", "property": "relaxed structure and ground state", "method": {"name": "r²SCAN+D4", "program": "dft", "in_general": "The crystal is relaxed with density functional theory in a plane-wave PAW code, using r²SCAN+D4, with spin. That is r²SCAN, a meta-GGA functional, with the D4 correction for dispersion forces. DFT starts from a learned potential's guess (PET-MAD or PET-OMat) where that lies near the starting structure, and from the starting structure too where the guess goes far. A few collinear magnetic orders are tried wherever a moment survives, and the relaxation keeps the starting symmetry unless such an order lowers it. All this is at 0 K, for perfectly ordered crystals, without zero-point energy, spin–orbit coupling or a Hubbard U. D4 adds an attraction between pairs of atoms, whose strength goes by their elements, their numbers of neighbours and their estimated charges, and a term for triples. For many elements the pairs' strength can change abruptly with the number of neighbours, which put steps of up to 40 meV per atom in the energies of their measured crystals as we scaled the cells. Such steps turned up with Be, Na, Mg, K, Ca, Cr, Mn, Fe, Co, Ni, Rb, Sr, Tc, Ru, Pd, In, Sn, Cs, Ba, Eu, Re, Os, Tl and Pb, though seldom with some of them. Smaller ones, of up to about 7 meV per atom, also turned up with some of the other elements, most often Mo and W."}, "notes": ["The dispersion term of r²SCAN+D4 can change abruptly with an atom's number of neighbours. As we scaled measured crystals' cells, this put steps of up to 12 meV per atom in the energies of some with Ni. We didn't check this crystal or its elements' references for such a step. One could make its cell and energy wrong."], "values": {"volume_Å3_per_atom": 10.95, "density_g_per_cm3": 4.89, "formation_energy_eV_per_atom": -2.269, "band_gap_eV": 3.04, "least_direct_gap_eV": 3.1, "magnetic_order": "antiferromagnetic", "net_spin_moment_μB_per_formula_unit": 0.0, "largest_atomic_spin_moment_μB": 1.7}, "structure": {"cell": {"a": 4.636, "c": 3.057}, "sites": [["Ni", "2a", 0, 0, 0], ["F", "4f", 0.3027, 0.3027, 0]], "relaxed_in": "r²SCAN+D4", "starting_structure": "a measured one from the Crystallography Open Database", "before_relaxation": {"space_group": "P4_2/mnm", "cell": {"a": 4.65, "c": 3.084}, "sites": [["Ni", "2a", 0, 0, 0], ["F", "4f", 0.3036, 0.3036, 0]]}}, "measured": ["Measured at an unlisted temperature: a = 4.650 Å and c = 3.084 Å (Costa et al., Acta Crystallographica B, 1993; COD 2100985). The relaxed volume is 1.5% smaller. In the measured cell, the relaxed fractional coordinates put every atom within 0.01 Å of its measured place."], "notes_on_the_results": {"notes": ["Relaxed NiF₂: space group P4_2/mnm, 6 atoms in the primitive cell, 10.95 Å³ per atom, 4.89 g/cm³", "Neighbours: Ni has 6 F (2 at 1.99 and 4 at 2.00 Å) [NiF₆ octahedron, angles 80 to 100°]. F has 3 Ni (1 at 1.99 and 2 at 2.00 Å). The shortest Ni–Ni distance is 3.06 Å.", "Formation energy: −2.269 eV per atom, from ferromagnetic fcc Ni (space group Fm-3m) and F₂ molecules.", "Magnetism: antiferromagnetic, with no net moment. Spins are parallel out to 3.06 Å, and opposed in all of the Ni–Ni pairs at 3.62 Å and in none at 4.64 Å. The spins form alternating (100) layers, 2.3 Å apart. The moments within atomic spheres, whose radii are about 0.4 of each atom's shortest bond and so grow with it, are Ni ±1.70, F ±0.04 μB.", "This is the lowest state found from ten collinear starts. On the structure relaxed from parallel spins, rougher runs with fewer k-points give the states these energies in meV per Ni, by the share of Ni–Ni pairs that are opposed: this order (none at 3.07 Å, all at 3.62 Å and none at 4.63 Å), −32; half at 3.07 Å, 3/4 at 3.62 Å and 1/4 at 4.63 Å, −26; all at 3.07 Å, half at 3.62 Å and half at 4.63 Å, −18.4; all at 3.07 Å, half at 3.62 Å and none at 4.63 Å, −17.7; parallel, 0. With each relaxed and with the full k-points, this state lies 32 meV per Ni below parallel spins. The list leaves out further states, from −17.2 up.", "Band gap (r²SCAN+D4): 3.04 eV, indirect, from Γ to M. The least direct gap is 3.10 eV, at M."]}, "run_times": {"this_calculation": ["r²SCAN+D4 single point, 16 runs: from 2 s (6 atoms, 90 k-points, light settings) to 17 s (6 atoms, 588 k-points, spin-polarised) on 4 vCPUs (AMD EPYC), summing to 2.0 min.", "r²SCAN+D4 relaxation (6 atoms, 128 k-points, spin-polarised, 5 steps): 20 s on 4 vCPUs (AMD EPYC).", "r²SCAN+D4 relaxation (6 atoms, 588 k-points, spin-polarised, 4 steps): 26 s on 16 vCPUs (Intel Xeon).", "r²SCAN+D4 single point with band energies, 2 runs (6 atoms, 588 k-points, spin-polarised): 19 s (bands at 24 k-points) and 23 s (bands at 168 k-points) on 4 vCPUs (Intel Xeon).", "Together these used 19 vCPU-minutes."]}}